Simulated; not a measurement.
{"formula": "Pd9In2Sn", "space_group": "P4/mmm", "property": "orbital make-up of the electronic states", "method": {"name": "r²SCAN, with Löwdin's projections of the states", "program": "our DFT code", "known_error": "In our tests on 61 crystals, our DFT code and VASP agreed within 0.05 eV on a centre and 1 point on a share nine times in ten, but another choice of orbitals often changes a share by 10 to 60% of itself, and typically moves a centre by 0.1 eV, or by 0.3 for an early metal's d and 0.7 for a metal's p."}, "notes": ["Our DFT code projects the states on free atoms' orbitals, made orthogonal by Löwdin's method, and our own script averages over energy, so counts and shares are approximate.", "A shell's centre is the mean energy of the middle 80% of its filled states, over all its element's atoms, and its marks are the means around their 10% and 90% points. Its count includes its share of the bonds, so a formally empty shell has one too.", "Energies are from the Fermi level, and states are counted down to −12 eV, or −17 for In 5s, In 5p, Sn 5s and Sn 5p. A shell may have gaps between its marks, so its centre is a mean and needn't be a level. Weight in a distant band can pull a mark far out, and the centre too.", "Densities of states are of both spins, and are converged to about 5%, except beside narrow peaks and in dips. Those at the Fermi level are averaged over about 0.1 eV, so beside a steep edge they take in its tail.", "The rest of the states lies in shells that aren't named, such as most elements' outer s, or in no orbital, as between the atoms. Most metals' empty p shells aren't projected on, so their neighbours' counts and shares take in part of that weight.", "These states are calculated without spin–orbit coupling, which would split In 5p and Sn 5p."], "structure": {"cell": {"a": 3.997, "c": 12.017}, "sites": [["Pd", "1a", 0, 0, 0], ["Pd", "2e", 0, 0.5, 0.5], ["Pd", "2g", 0, 0, 0.3321], ["Pd", "4i", 0, 0.5, 0.1654], ["In", "2h", 0.5, 0.5, 0.334], ["Sn", "1c", 0.5, 0.5, 0]], "relaxed_in": "r²SCAN", "starting_structure": "a calculated one from the Alexandria database"}, "values": {"filled_shells": {"Pd 4d": {"electrons_per_atom": 9.4, "centre_eV": -2.52, "lower_mark_eV": -4.3, "upper_mark_eV": -0.8}, "In 5s": {"electrons_per_atom": 1.1, "centre_eV": -5.91, "lower_mark_eV": -7.7, "upper_mark_eV": -0.6}, "In 5p": {"electrons_per_atom": 1.9, "centre_eV": -3.6, "lower_mark_eV": -5.7, "upper_mark_eV": -1.2}, "Sn 5s": {"electrons_per_atom": 1.4, "centre_eV": -7.6, "lower_mark_eV": -9.5, "upper_mark_eV": -0.7}, "Sn 5p": {"electrons_per_atom": 2.3, "centre_eV": -4.2, "lower_mark_eV": -5.7, "upper_mark_eV": -1.5}}, "states_at_the_fermi_level_per_eV_per_atom": 0.67, "mean_states_per_eV_per_atom_in_ranges_from_the_fermi_level": {"−1.5 to 0 eV": 1.3, "−0.3 to 0 eV": 0.94, "0 to 0.3 eV": 0.39, "0 to 1.5 eV": 0.27}, "shares_at_the_fermi_level_percent": {"Pd 4d": 74, "In 5s": 5, "In 5p": 4, "Sn 5p": 3, "Sn 5s": 2, "the rest": 12}, "states_at_the_fermi_level_per_eV_per_atom_of_its_element": {"Pd 4d": 0.65, "In 5s": 0.2, "In 5p": 0.18, "Sn 5s": 0.14, "Sn 5p": 0.24}}, "ground_state": {"method": "r²SCAN", "program": "our DFT code", "energy_above_hull_meV_per_atom": 22, "magnetic_order": "none"}, "notes_on_the_results": {"notes": ["Within 1.5 eV of the Fermi level the density of states, per eV and atom and averaged over about 0.1 eV, is highest (2.58) at the lower end of that range. Within 1.5 eV of the Fermi level it is lowest (0.13) at +0.75 eV."]}, "run_times": {"this_property": ["Our DFT code, r²SCAN single point with density of states (12 atoms, 243 k-points, 1,734-point k-mesh for the density of states): 27 s on 16 vCPUs (AMD EPYC)."]}}